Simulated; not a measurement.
{"formula": "SrSiO3", "space_group": "Pm-3m", "property": "band gap", "method": {"name": "HSE06, without phonons or spin–orbit coupling, but for the values that name the coupling", "program": "dft"}, "caution": "The crystal's structure or ground state is in some doubt; see the notes after the results.", "values": {"band_gap_eV": 4.73, "gap_type": "indirect", "valence_top_at": "R", "conduction_bottom_at": "Γ", "least_direct_gap_eV": 5.42, "least_direct_gap_at": "Γ", "band_gap_with_spin_orbit_eV": 4.73}, "structure": {"cell": {"a": 3.658}, "sites": [["Sr", "1a", 0, 0, 0], ["Si", "1b", 0.5, 0.5, 0.5], ["O", "3c", 0, 0.5, 0.5]], "relaxed_in": "r²SCAN", "starting_structure": "a calculated one from the Materials Project"}, "ground_state": {"method": "r²SCAN", "program": "dft", "energy_above_hull_meV_per_atom": 278, "band_gap_eV": 3.77, "magnetic_order": "none"}, "notes_on_the_results": {"notes": ["Spin–orbit coupling doesn't change the gap in r²SCAN on this structure, and so is taken not to change HSE06's.", "The remaining notes are on the crystal's structure and ground state.", "The crystal lies 278 meV per atom above another structure of this formula, a measured one (COD 2006166) in space group C2/c."], "on_the_method": {"known_error": "In our tests on crystals other than halides to which it gave 4 to 6 eV, HSE06 missed 14 measured band gaps by 0.4 eV on average, nearly always too narrow, and 28 edges of absorption by as much, either way."}}, "run_times": {"this_property": ["HSE06 single point with band energies (5 atoms, 5×5×5 k-mesh, bands at 1 k-point): 4 s on 16 vCPUs (Intel Xeon).", "r²SCAN+SOC single point with band energies (5 atoms, 256 k-points, with a search for the band edges): 16 s on 4 vCPUs (Intel Xeon).", "Together these used 2.1 vCPU-minutes.", "Of these, the runs added for a study of the band edges with spin–orbit coupling used 64 vCPU-seconds."]}}